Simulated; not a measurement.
{"title": "A matched pair for the selective deposition of Mo: MoO₂Cl₂, with EtOH as the inhibitor, on Mo(110) and on Ta₂O₅", "precursor": "MoO₂Cl₂ [dichlorodioxomolybdenum]", "inhibitor": "EtOH [ethanol]", "co-reactant": "H₂ [hydrogen]", "series": ["Selective deposition: MoO₂Cl₂ [dichlorodioxomolybdenum], after each inhibitor, on two surfaces. The first is bare Mo(110), and the second is amorphous Ta₂O₅ with 4.7 OH per nm²", "Selective deposition: MoO₂Cl₂ [dichlorodioxomolybdenum], after EtOH [ethanol], on two surfaces. The first is bare Mo(110), and the second is each member in turn"], "method": "Plane-wave PAW DFT, on periodic slabs. Learned potentials quenched any glass and proposed the poses and paths, and r²SCAN+rVV10 refined the lowest, so it gives the structures, bond lengths and charges. The other functionals' energies are single points on those structures, with hybrids only where the slab has a gap. A lower pose or path may exist, and only a few sorts of first reaction were searched. On a layer those were up to three sorts at what is left of the surface, and one attack on the inhibitor.", "known_errors": "Such calculations failed our test of whether they predict a measured selectivity. A kinetic rule, which we fixed beforehand, turned their energies into a call of growth on one surface, on the other, or with no selectivity. It was right for 22 of 50 published cases (44%), where always saying “no selectivity” is right for 25. Of the 25 selective cases it got 6 and had 3 backwards, and it called 9 of the other 25 selective. Where all the functionals agreed it was right for 19 of 38. On 24 further cases it got 11, as does that same guess. This tests the slabs, the energies and that rule together, and says nothing of any one energy's accuracy. The simpler comparisons of rates that are given here weren't tested themselves, and neither they nor the methods' agreement should be read as a forecast of whether or where a film grows. Each surface is one small, ideal patch, which is taken to stay as it is. A rate is that of the most reactive site that was found, however scarce, so a face with few such sites can seem as reactive as one with many. Steps, grain boundaries, dirt, later reactions, the precursor's decomposition in the gas and the growth of nuclei are left out, so a ratio of first steps' rates isn't a film's selectivity. This method's transition states missed our check against measurements: r²SCAN+rVV10 put 18 of 19, mostly of small molecules on silicon and metals, lower against the gas than experiments do, and was off by 0.38 eV on average (76% of their mean size, or 3.7 decades in a rate at 250 °C), and rev-vdW-DF2 by 0.30 eV (59%). A second check judged r²SCAN+rVV10's mean errors by pass marks that we fixed beforehand. Its measurements are mostly of small molecules, and its desorptions mostly of weakly bound ones, near 200 K. The 55 free-energy barriers to desorption from metals were 22% off, mostly too high, which passes, but is no better than guessing one value for all (rev-vdW-DF2 was 30% off, mostly too low, and misses). Without Au and Ag r²SCAN+rVV10's error is 32%, which would miss. The 31 on bare oxides and graphite were 18% off, which passes (rev-vdW-DF2 was 29% off, and misses). The 20 prefactors of desorption were 1.5 decades off, mostly too high, which only just passes, but is no better than guessing one value for all. The 16 free-energy barriers to a first reaction on metals were 26% off, mostly too low, which misses (rev-vdW-DF2 was 26% off, mostly too low, and misses). The 14 free-energy barriers to a layer's decomposition on metals were 51% off, mostly too high, which misses, and is no better than guessing one value for all (rev-vdW-DF2 was 50% off, and misses). The worst was four times too high, in a perfect layer that left its fragments no free site, and 3 more layers gave no value. The 10 chances that a precursor reacts at a collision were 4.2 decades off, too high in 8, which misses, and is no better than guessing one value for all (rev-vdW-DF2 was 4.0 decades off, too high in 8, and misses). About half of those references are our estimates from the dose that saturates a face, whereas the calculation is for its best site. The 12 chances that H₂ or CH₄ reacts at a collision with a metal were 1.6 decades off, too high in 12, which passes (rev-vdW-DF2 was 1.0 decades off, too high in 10, and passes). The 43 full layers' densities were 27% off, which misses. On metals the outcome was right for 42 of 43 molecules that react on heating, and 18 of 27 that leave whole, which misses. Another 5 of its slowest cases hadn't ended. No rate was checked for a precursor of Mo, Ru or Hf, on a native oxide, or for any precursor on a layer. The Ta₂O₅ slab isn't in its lowest form. The values here count from the slab as it was prepared, unless they say otherwise.", "definitions": "Energies are electronic ones, in eV, with no zero-point term. A binding energy, a top and a reaction energy count from the surface and the molecule apart, and are negative where they lie lower. A reaction's top is its highest saddle, or what stands in for one, and its products may lie higher still. Its barrier is that top above the whole molecule's bound state, as it's given. No barrier was searched between that state and the gas or a path's start, so the desorption barrier is taken as the binding's size. A reaction's values are those of the site where its path was followed, and its product may lie lower at another. A table of the fastest reaction's rates takes each method's own fastest at each temperature. Where an earlier saddle is given, though, it does lie between the gas and the bound state, and the top is the highest after it. But on a layer each reaction's way in from the gas was followed too, and gives the top where it's the harder step. A layer's loss counts from the intact layer, with any co-reactant apart. It's that of one of the better-held molecules, so a weaker one may go sooner, and the last ones later. A method that has no value for it is given r²SCAN+rVV10's in the fates. Those and the uptakes are a freshly dosed layer's, before any co-reactant. A star marks what is bound to the surface, and ·H a molecule or ligand that has taken up a hydrogen.", "rates": {"about": "Rates are by transition-state theory, from each named method's energies on r²SCAN+rVV10's structures, with a value for each temperature. The spread is the range of the methods' logarithms. rev-vdW-DF2 and optB88-vdW are close kin, so their agreement shows little. Gases are ideal, with their translation, rigid rotation, symmetry number and spin. Calculated vibrations are r²SCAN+rVV10's harmonic ones, of the whole molecule and of the surface's light atoms that it engages. A small imaginary one counts as real, and any under 50 cm⁻¹ is raised to that. Vibrations from the clean face are r²SCAN+rVV10's harmonic ones for the same sort of state without the inhibitor, so they leave out any entropy that crowding takes. Estimated vibrations come from a rule of ours, which turns a gas's rigid motions into soft vibrations and is fitted to calculated ones, so their prefactors are only typical ones. On 919 calculated states, most of them outside that fit, it misses the free energy's thermal part by 12% on average (about 13-fold in a rate at 280 °C), and by far more with bulky ligands, so it's shifted to match a like calculated state where there is one. Every site is taken to cover 0.2 nm², to match the calculated one, to ignore its neighbours and to trap each molecule that strikes it while it's empty. Desorption follows from that by detailed balance. Where an earlier saddle lies between the gas and the bound molecule, desorption has to cross that too. “At once” marks a constant over kT/h, about 10¹³ s⁻¹, where this theory fails and no spread is given. A reaction's rate is how fast an unreacted site is converted for good, if that were its only reaction. A product can fall back until its by-product leaves, or until a further step uses it up, which is assumed to take a second. Only the time that a site spends unreacted is counted, unless a reaction's note says otherwise, so a rate can exceed that step's. A reaction with no barrier, whose product lies below the bound molecule, is taken straight from the gas, with no wait as that molecule, so its rate is an upper limit. A layer's group that leaves as a molecule counts as lost only once it's in the gas. An H atom that splits off an arriving molecule on a metal is assumed not to return. The rate includes the wait for a molecule, so it can't exceed the collisions, and methods that all reach that limit may still differ on the barrier. Tunnelling, other conformers and a weakly bound molecule's free gliding are left out, so the spread isn't the whole error. These are single steps on an ideal face, and not rates of growth.", "celsius": [250, 400, 550], "pressures_Pa": {"precursor": 10, "inhibitor": 100, "co-reactant": 100}}, "surfaces": {"Mo(110)": {"is": "bare Mo(110)", "work_function_eV": {"r²SCAN+rVV10": 4.74}}, "Ta₂O₅": {"is": "amorphous Ta₂O₅ with 4.7 OH per nm²", "note": "This is one patch of 1.3 nm² of one glass, whose sites differ from each other and from other patches'.", "slab's_band_edges_from_the_vacuum_eV": {"r²SCAN+rVV10": {"highest_filled": -6.63, "lowest_empty": -2.87}, "HSE06-D3(BJ)": {"highest_filled": -7.41, "lowest_empty": -2.54}}}}, "precursor_on_the_clean_surfaces": {"Mo(110)": {"doubts": ["Some of these results are doubtful; see the notes after them."], "whole_molecule": {"held_by": "4 bonds between its Mo and the face's Mo, 4 bonds between its O and the face's Mo and 5 bonds between its Cl and the face's Mo", "shortest_distances_Å": {"its Mo to the face's Mo": 2.39, "its O to the face's Mo": 1.91, "its Cl to the face's Mo": 2.51}, "its_most_stretched_bond": "Mo–Cl, by 27%", "bader_charge_of_the_bound_molecule_e": -2.42, "binding_energy_eV": {"r²SCAN+rVV10": -5.06, "rev-vdW-DF2": -4.54, "optB88-vdW": -4.52, "spread": "0.54 eV (11%)"}, "vibrations": "calculated"}, "fastest_reaction_by_r²SCAN+rVV10_at_400_C": {"equation": "MoO₂Cl₂ → MoO₂Cl* + Cl*", "doubts": ["Some of these results are doubtful; see the notes after them."], "sort": "scission of its Mo–Cl bond", "bader_charge_of_the_gas's_atoms_at_its_end_e": -2.71, "vibrations": "calculated", "notes_on_the_results": {"doubts": ["No barrier was found on the path to its product, so its rate is an upper limit.", "Its reaction energy is that of a lower form of the product, to which no way was calculated."]}}, "other_reactions": [{"equation": "MoO₂Cl₂ → MoOCl* + O* + Cl*, in which further bonds part too", "doubts": ["Some of these results are doubtful; see the notes after them."], "notes_on_the_results": {"doubts": ["Another proposed path, which might be lower, came to nothing in DFT.", "One of its bonds parts where no saddle was located, so its saddle is that of another stage.", "Bonds other than its own changed too, and the energies include that."]}}], "notes_on_the_results": {"doubts": ["The bound molecule has a bond far longer than in the gas (Mo–Cl, by 27%), so it's only loosely called whole.", "The single point of the bound molecule has a force of 0.18 eV/Å, where the run that made its structure had 0.02. That run had no spin, and the single point has moments."]}}}, "inhibitor_on_the_clean_surfaces": {"Mo(110)": {"whole_molecule": {"held_by": "2 bonds between its O and the face's Mo", "shortest_distances_Å": {"its O to the face's Mo": 2.36}, "its_most_stretched_bond": "C–O, by 3%", "bader_charge_of_the_bound_molecule_e": -0.04, "binding_energy_eV": {"r²SCAN+rVV10": -1.08, "rev-vdW-DF2": -0.92, "optB88-vdW": -0.96, "spread": "0.16 eV (15%)"}, "vibrations": "calculated", "desorption": {"log10_prefactor_per_second_at_400_C": 16.4, "log10_rate_constant_per_second": {"r²SCAN+rVV10": [7.1, 9.2, 10.5], "rev-vdW-DF2": [8.7, 10.4, 11.5], "optB88-vdW": [8.4, 10.2, 11.3], "spread": [1.6, 1.2, 1.0]}}}, "fastest_reaction_by_r²SCAN+rVV10_at_400_C": {"equation": "EtOH → OEt* + H*, by O–H scission", "sort": "scission of its O–H bond", "lengths_at_its_top_Å": {"O–H, parting": 1.18}, "bader_charge_of_the_gas's_atoms_at_its_end_e": -1.13, "reaction_energy_eV": {"r²SCAN+rVV10": -2.75, "rev-vdW-DF2": -2.48, "optB88-vdW": -2.53, "spread": "0.27 eV (10%)"}, "vibrations": "calculated", "log10_prefactor_per_second_at_400_C": 13.1}, "other_reactions": [{"equation": "EtOH → C₂H₅O* + H*, by C–H scission", "r²SCAN+rVV10": {"reaction_energy_eV": -1.66}}]}, "Ta₂O₅": {"cell": "1.27 nm², 102 atoms before the gas, 1×1 k-points and 540 eV", "whole_molecule": {"held_by": "1 bond between its O and the face's Ta and 1 hydrogen bond between its H and the face's O", "shortest_distances_Å": {"its O to the face's Ta": 2.3, "its H to the face's O": 2.2}, "bader_charge_of_the_bound_molecule_e": 0.06, "binding_energy_eV": {"r²SCAN+rVV10": -1.2, "rev-vdW-DF2": -1.05, "optB88-vdW": -1.24, "HSE06-D3(BJ)": -1.15, "ωB97M-V": -1.25, "spread": "0.20 eV (17%)"}, "vibrations": "calculated", "desorption": {"log10_prefactor_per_second_at_400_C": 16.8, "log10_rate_constant_per_second": {"r²SCAN+rVV10": [6.7, 9.0, 10.4], "rev-vdW-DF2": [8.1, 10.1, 11.3], "optB88-vdW": [6.4, 8.7, 10.2], "HSE06-D3(BJ)": [7.2, 9.4, 10.7], "ωB97M-V": [6.2, 8.6, 10.1], "spread": [1.9, 1.5, 1.2]}}}, "fastest_reaction_by_r²SCAN+rVV10_at_400_C": {"equation": "OH* + EtOH → OEt* + H₂O", "sort": "condensation of its O–H with the face's O–H group", "lengths_at_its_top_Å": {"O–H, parting": 1.18, "H–O, forming": 1.24, "Ta–O, forming": 2.06}, "desorption_barrier_of_the_by_product_eV": {"r²SCAN+rVV10": 0.76, "rev-vdW-DF2": 0.64, "optB88-vdW": 0.69, "HSE06-D3(BJ)": 0.63, "ωB97M-V": 0.73, "spread": "0.13 eV (17%)"}, "vibrations": "calculated", "log10_prefactor_per_second_at_400_C": 12.6}, "other_reactions": [{"equation": "EtOH → OEt* + H*, by O–H scission", "r²SCAN+rVV10": {"reaction_energy_eV": -1.06}, "notes_on_the_results": {"doubts": ["At 400 °C its product mostly falls back.", "A path with a saddle 0.19 eV lower was passed over, for its poorer product or its other stages."]}}]}}, "inhibitor_layers": {"Mo(110)": {"form": "a layer of C₂H₅O from EtOH, held by O–Mo bonds (EtOH → C₂H₅O* + ½ H₂)", "molecules_in_the_cell": 9, "molecules_per_nm2": 5.9, "height_Å": 4.6, "bonds_to_the_face": {"O–Mo": {"for_each_molecule": 2.9, "mean_Å": 2.21}}, "widest_opening_from_above_Å": 1.1, "widest_opening_with_one_missing_Å": 2.2, "energy_of_adding_the_first_eV": {"r²SCAN+rVV10": -2.02, "rev-vdW-DF2": -1.87, "optB88-vdW": -1.95, "spread": "0.15 eV (7%)"}, "loss_by_heat": {"equation": "C₂H₅O* → C₂H₅* + O*", "doubts": ["Some of these results are doubtful; see the notes after them."], "reaction_energy_eV": {"r²SCAN+rVV10": -0.83, "rev-vdW-DF2": -0.69, "optB88-vdW": -0.66, "spread": "0.17 eV (20%)"}, "vibrations": "calculated and estimated", "log10_rate_of_crossing_its_top_per_molecule_per_second": {"r²SCAN+rVV10": [4.6, 6.6, 7.9], "rev-vdW-DF2": [5.2, 7.1, 8.3], "optB88-vdW": [5.3, 7.2, 8.3], "spread": [0.7, 0.6, 0.4]}, "notes_on_the_results": {"doubts": ["In C₂H₅O* → C₂H₅* + O* nothing was followed to the gas. Its products were reached by no joined path, and may still lie far above their lowest places. So the molecule may decompose nearly as fast as it crosses that top.", "Its reaction energy is that of a lower form of the product, to which no way was calculated.", "The layer is crowded, in that its weakest molecule gains 1.0 eV less than a lone one in r²SCAN+rVV10. Any one molecule's loss can relieve that, so a fast loss may only thin the layer."]}}}, "Ta₂O₅": {"form": "a layer of C₂H₅O from EtOH, held by O–Ta bonds, in place of some of the face's OH (EtOH + OH* → C₂H₅O* + H₂O)", "molecules_in_the_cell": 6, "molecules_per_nm2": 4.7, "height_Å": 1.7, "bonds_to_the_face": {"O–Ta": {"for_each_molecule": 1.3, "mean_Å": 2.02}}, "share_of_the_face_hidden_from_above": 0.81, "widest_opening_from_above_Å": 2.3, "widest_opening_with_one_missing_Å": 3.1, "energy_of_adding_the_first_eV": {"r²SCAN+rVV10": -0.31, "rev-vdW-DF2": -0.31, "optB88-vdW": -0.37, "HSE06-D3(BJ)": -0.35, "ωB97M-V": -0.33, "spread": "0.06 eV (19%)"}, "loss_by_heat": {"equation": "C₂H₅O* → C₂H₄ + O* + H*", "doubts": ["Some of these results are doubtful; see the notes after them."], "vibrations": "calculated", "log10_rate_per_molecule_per_second": {"r²SCAN+rVV10": [-5.6, -1.5, 1.1], "rev-vdW-DF2": [-4.8, -0.9, 1.6], "optB88-vdW": [-4.9, -1.0, 1.5], "HSE06-D3(BJ)": [-7.4, -2.9, 0.0], "ωB97M-V": [-8.4, -3.7, -0.7], "spread": [3.6, 2.8, 2.3]}, "notes_on_the_results": {"doubts": ["The layer is crowded, in that its weakest molecule gains 0.4 eV less than a lone one in r²SCAN+rVV10. Any one molecule's loss can relieve that, so a fast loss may only thin the layer."]}}, "loss_by_H₂": {"equation": "C₂H₅O* + H₂ → EtOH + H*", "doubts": ["Where a top has no imaginary vibration, its softest one is taken as the reaction's.", "Some of these results are doubtful; see the notes after them."], "vibrations": "calculated", "log10_rate_per_molecule_per_second": {"r²SCAN+rVV10": [-11.0, -7.0, -5.0], "rev-vdW-DF2": [-9.6, -6.4, -4.7], "optB88-vdW": [-11.5, -7.3, -5.1], "HSE06-D3(BJ)": [-9.3, -6.2, -4.6], "ωB97M-V": [-11.2, -7.7, -5.8], "spread": [2.2, 1.5, 1.2]}, "notes_on_the_results": {"doubts": ["A stretch of its way has no located saddle, and a higher one may lie there.", "Its top has no imaginary vibration among the atoms that were moved, so it's very flat, or needs more of the face to move.", "The layer is crowded, in that its weakest molecule gains 0.4 eV less than a lone one in r²SCAN+rVV10. Any one molecule's loss can relieve that, so a fast loss may only thin the layer."]}}}}, "precursor_on_a_full_layer": {"Mo(110)": {"note": "These take the layer as given, though r²SCAN+rVV10 doesn't show it to stay at 250 or 400 or 550 °C.", "cell": "1.54 nm², with 160 atoms in the slab and its layer, 2×2 k-points and a cutoff of 540 eV", "doubts": ["Some of these results are doubtful; see the notes after them."], "whole_molecule": {"held_by": "the charge that it has traded with the surface, with no bond or hydrogen bond, going by distances", "shortest_distances_Å": {"its O to an inhibitor's H": 2.4}, "height_of_its_Mo_above_the_undisturbed_layer's_highest_heavy_atom_Å": 2.3, "bader_charge_of_the_bound_molecule_e": -0.66, "binding_energy_eV": {"r²SCAN+rVV10": -1.24, "rev-vdW-DF2": -1.04, "optB88-vdW": -1.24, "spread": "0.20 eV (16%)"}, "vibrations": "estimated", "desorption": {"log10_prefactor_per_second_at_400_C": 16.4, "log10_rate_constant_per_second": {"r²SCAN+rVV10": [5.8, 8.2, 9.7], "rev-vdW-DF2": [7.8, 9.7, 10.9], "optB88-vdW": [5.9, 8.3, 9.7], "spread": [2.0, 1.5, 1.2]}}}, "notes_on_the_results": {"doubts": ["The whole precursor binds more strongly once it has entered between the inhibitors, which is listed as a reaction.", "The bound precursor is partly or wholly an ion, with no bond to the face or the layer. Such ions repel, so this binding holds only for about one to a cell, and doesn't show that they would fill the sites. No hybrid checked that transfer of charge, which semilocal functionals tend to overstate."]}}, "Ta₂O₅": {"note": "These take the layer as given, though r²SCAN+rVV10 doesn't show it to stay at 550 °C.", "cell": "1.27 nm², with 138 atoms in the slab and its layer, 1×1 k-points and a cutoff of 540 eV", "not_searched": ["The layer leaves no site for exchange of its Cl with the face's O–H.", "The layer leaves no site for addition of the face's O–H to its oxo ligand."], "whole_molecule": {"held_by": "bonding of its Mo to an inhibitor's O and bonding of its Cl to the face's Ta", "shortest_distances_Å": {"its Cl to the face's Ta": 2.64, "its Mo to an inhibitor's O": 2.07}, "height_of_its_Mo_above_the_undisturbed_layer's_highest_heavy_atom_Å": -0.6, "bader_charge_of_the_bound_molecule_e": -0.13, "binding_energy_eV": {"r²SCAN+rVV10": -0.89, "rev-vdW-DF2": -0.66, "optB88-vdW": -0.91, "HSE06-D3(BJ)": -0.93, "ωB97M-V": -0.98, "spread": "0.32 eV (36%)"}, "vibrations": "estimated", "desorption": {"log10_prefactor_per_second_at_400_C": 18.8, "log10_rate_constant_per_second": {"r²SCAN+rVV10": [10.4, 12.3, "at once"], "rev-vdW-DF2": [12.6, "at once", "at once"], "optB88-vdW": [10.3, 12.2, "at once"], "HSE06-D3(BJ)": [10.1, 12.0, "at once"], "ωB97M-V": [9.5, 11.6, 12.9], "spread": [3.1, null, null]}}}}}, "precursor_on_a_layer_with_one_molecule_missing": {"Mo(110)": {"note": "These take the layer as given, though r²SCAN+rVV10 doesn't show it to stay at 250 or 400 or 550 °C.", "cell": "1.54 nm², with 152 atoms in the slab and its layer, 2×2 k-points and a cutoff of 540 eV", "not_searched": ["No further reaction was searched, since in the learned potential the precursor reacts freely with the face itself."], "whole_molecule": {"held_by": "bonding of its Mo to the face's Mo, bonding of its O to the face's Mo and bonding of its Cl to the face's Mo", "shortest_distances_Å": {"its Mo to the face's Mo": 2.52, "its O to the face's Mo": 2.0}, "height_of_its_Mo_above_the_undisturbed_layer's_highest_heavy_atom_Å": -1.9, "bader_charge_of_the_bound_molecule_e": -1.97, "binding_energy_eV": {"r²SCAN+rVV10": -4.48, "rev-vdW-DF2": -3.81, "optB88-vdW": -3.86, "spread": "0.67 eV (15%)"}, "vibrations": "estimated", "desorption": {"log10_prefactor_per_second_at_400_C": 18.2, "log10_rate_constant_per_second": {"r²SCAN+rVV10": [-23.9, -14.5, -8.6], "rev-vdW-DF2": [-17.5, -9.5, -4.5], "optB88-vdW": [-18.0, -9.9, -4.8], "spread": [6.4, 5.0, 4.1]}}}, "fastest_reaction_by_r²SCAN+rVV10_at_400_C": {"equation": "MoO₂Cl₂ → MoO₂Cl* + Cl*", "doubts": ["Some of these results are doubtful; see the notes after them."], "sort": "scission of its Mo–Cl bond", "lengths_at_its_top_Å": {"Mo–Cl, parting": 2.79}, "reaction_energy_eV": {"r²SCAN+rVV10": -4.56, "rev-vdW-DF2": -3.88, "optB88-vdW": -3.91, "spread": "0.68 eV (15%)"}, "vibrations": "from the clean face and estimated", "log10_prefactor_per_second_at_400_C": 13.2, "notes_on_the_results": {"doubts": ["By r²SCAN+rVV10 at 400 °C its product mostly falls back, so its rate rests on the assumed further step, and would be higher if that is quicker, as when its parts move apart on the metal or one of them desorbs.", "Its saddle wasn't followed down to the reactants and the products.", "The search met a form of the layer that lies 0.16 eV below the one that it was given, and its energies count from that."]}}, "notes_on_the_results": {"doubts": ["The search met a form of the layer that lies 0.16 eV below the one that it was given, and its energies count from that."]}}, "Ta₂O₅": {"note": "These take the layer as given, though r²SCAN+rVV10 doesn't show it to stay at 550 °C.", "cell": "1.27 nm², with 132 atoms in the slab and its layer, 1×1 k-points and a cutoff of 540 eV", "whole_molecule": {"held_by": "bonding of its Mo to the face's O, bonding of its O to the face's Ta, bonding of its Mo to an inhibitor's O and hydrogen bonding of its Cl to the face's H", "shortest_distances_Å": {"its Mo to an inhibitor's O": 2.19, "its O to the face's Ta": 2.25, "its Mo to the face's O": 2.15}, "height_of_its_Mo_above_the_undisturbed_layer's_highest_heavy_atom_Å": -1.4, "bader_charge_of_the_bound_molecule_e": -0.22, "binding_energy_eV": {"r²SCAN+rVV10": -1.22, "rev-vdW-DF2": -0.9, "optB88-vdW": -1.16, "HSE06-D3(BJ)": -1.0, "ωB97M-V": -1.16, "spread": "0.32 eV (26%)"}, "vibrations": "estimated", "desorption": {"log10_prefactor_per_second_at_400_C": 18.8, "log10_rate_constant_per_second": {"r²SCAN+rVV10": [7.3, 9.9, 11.5], "rev-vdW-DF2": [10.3, 12.2, "at once"], "optB88-vdW": [7.8, 10.3, 11.8], "HSE06-D3(BJ)": [9.3, 11.5, 12.8], "ωB97M-V": [7.8, 10.3, 11.8], "spread": [3.0, 2.3, null]}}}, "fastest_reaction_by_r²SCAN+rVV10_at_400_C": {"equation": "[C₂H₅O]* + MoO₂Cl₂ → Cl* + [C₂H₅O]MoO₂Cl, where the inhibitor's group is in square brackets", "sort": "an attack at the O that anchors the inhibitor, with a ligand going to the face's Ta", "vibrations": "estimated", "notes_on_the_results": {"doubts": ["Its energy rises all the way to its products, with no transition state."]}}, "other_reactions": [{"equation": "O–H* + MoO₂Cl₂ → O–MoOCl₂(OH)*", "r²SCAN+rVV10": {"reaction_energy_eV": -0.73}, "notes_on_the_results": {"doubts": ["At 400 °C its product mostly falls back."]}}]}}, "run_times": {"about": "Measured hours of all the calculations that this pair draws on, most of which other records share. A card is a GPU.", "programs": ["dft", "dft", "PET-MAD-S 1.6.0", "simple-dftd3 1.7"], "r²SCAN+rVV10": {"core_hours": 1637.95}, "rev-vdW-DF2": {"core_hours": 216.01}, "optB88-vdW": {"core_hours": 211.22}, "HSE06-D3(BJ)": {"core_hours": 154.67, "card_hours": 0.06}, "ωB97M-V": {"core_hours": 551.44, "card_hours": 0.15}, "searches, and other runs": {"core_hours": 761.21, "card_hours": 0.35}}}